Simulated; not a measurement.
{"formula": "AlRuF6", "space_group": "R-3", "property": "refractive index and optical absorption", "method": {"name": "r²SCAN by independent particles, moved to HSE06's gap, without excitons, local fields, phonons or spin–orbit coupling", "program": "dft", "known_error": "We have no test on magnets, and in our tests on 54 other crystals with direct gaps over 1.2 eV, it missed the refractive index measured below the gap by 3% on average."}, "notes": ["The onsets share the error of HSE06's gap. In our one test on a magnet of a 4d or 5d metal HSE06's gap was about 2 eV wider than the measured one, and in 44 magnetic insulators of 3d metals it missed by 0.7 eV on average.", "Coordinates of k are in the reciprocal axes of the conventional cell.", "The remaining notes are on the crystal's structure and ground state.", "r²SCAN can choose the wrong magnetic order, or give one to a crystal that really has none."], "caution": "Some of these results are doubtful; see the notes after them.", "values": {"refractive_index_at_long_wavelengths": 1.57, "electronic_permittivity": 2.47, "refractive_index_at_589_nm": 1.59, "birefringence_at_long_wavelengths": 0.001, "birefringence_at_589_nm": 0.004, "abbe_number": 36, "onset_of_direct_absorption_at_1_per_μm_eV": 2.87, "onset_above_band_gap_eV": 0.04, "onset_of_direct_absorption_at_10_per_μm_eV": 6.79, "direct_absorption_at_589_nm_per_μm": 0, "efficiency_of_an_ideal_solar_cell_0.5_μm_thick_by_direct_absorption_percent": 1.5}, "structure": {"cell": {"a": 4.91, "c": 13.132}, "sites": [["Al", "3a", 0, 0, 0], ["Ru", "3b", 0, 0, 0.5], ["F", "18f", 0.0201, 0.3787, 0.7456]], "relaxed_in": "r²SCAN", "starting_structure": "a calculated one from the Alexandria database"}, "ground_state": {"method": "r²SCAN", "program": "dft", "energy_above_hull_meV_per_atom": 43, "magnetic_order": "ferromagnetic", "kind_of_order_is_decided_in_this_method": false}, "notes_on_the_results": {"notes": ["Every transition is moved up by 1.92 eV, which makes the least direct gap 2.87 eV, as in HSE06. The band gap in HSE06 is 2.83 eV, and without phonons nothing is absorbed between the two.", "The transition across r²SCAN's least direct gap, at the zone-boundary point k = (0.5, 0, 0.5), is forbidden or nearly so: its Kane energy 2|p|²/m is under 0.01 eV. No transition at that point up to 3.0 eV higher has a mean Kane energy of 1 eV.", "Up to 10 eV, the mean ε₂, smoothed by 0.1 eV, has peaks of 0.46 at 4.8 eV, 0.10 at 5.8 eV, 1.4 at 7.0 eV and 3.3 at 8.9 eV.", "Sunlight (AM1.5G) offers 2.9 mA/cm² above the band gap of 2.83 eV, of which a film 500 nm thick on a mirror, with no reflection at its front, absorbs 0.7. With only the radiative loss of a perfect absorber with that gap, a film's efficiency would be 1.5%. That is as uncertain as the absorption near the edge.", "The shift exceeds the gap that it corrects, so the strength of the absorption near the edge is uncertain. Where that absorption is strong, the index is uncertain too, even at long wavelengths. In a magnet one shift for all transitions is crude, and those within an ion's own shell, which colour many such crystals, are missing.", "The remaining notes are on the crystal's structure and ground state.", "The magnetic order is undecided, since the lowest states are too close to rank with confidence.", "Without a U, the gap in r²SCAN of a compound with moments on an open d shell can be several times too narrow.", "The ground state leaves out spin–orbit coupling, which is strong on Ru, and can change or remove the moments, and with them the order and any gap."]}, "run_times": {"this_property": ["HSE06 single point with band energies (8 atoms, 98 k-points, bands at 2 k-points, spin-polarised): 18 s on 16 vCPUs (AMD EPYC).", "r²SCAN single point with independent-particle optics (8 atoms, 8×8×8 k-mesh, 58 bands, k·p interpolation between the k-points, spin-polarised): 55 s on 4 vCPUs (AMD EPYC).", "r²SCAN single point with independent-particle optics (8 atoms, 8×8×8 k-mesh, 1 k-point for the optics, 16 empty bands, spin-polarised): 39 s on 4 vCPUs (AMD EPYC).", "Together these used 11 vCPU-minutes."]}}